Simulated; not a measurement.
{"fragment": "SiH3SiHSiH3", "formula": "Si3H7", "covered_by": "CH3O*, 12 in the cell, or 7.8 a nm²", "face": "NbSi₂(10-12)", "about": "Part of a network of reactions for the thermal atomic layer deposition of NbSi2 on itself. The slab was cut from the crystal at rev-vdW-DF2's lattice (a = 4.810, c = 6.607 Å), and is 7.6 Å thick, with its lowest 52% of atoms held and Si outermost. In rev-vdW-DF2 it had the lowest surface energy, by only 1 to 3%, of 24 endings of 6 low-index faces that aren't polar, each in its smallest cell, at chemical potentials midway between those of the film's equilibria with its two neighbouring solids. In rev-vdW-DF2's tests of this slab with Cl, CO and an adatom, a finer k-mesh than the energies' moved an energy of adsorption by up to 0.006 eV (0.5%), a wider cell (where the site was the same) by 0.01 eV (1.0%), and more held layers by 0.03 eV (2.5%), where the percentages are of those energies' mean size.", "method": "Plane-wave PAW DFT in our DFT code. rev-vdW-DF2 made the structures and vibrations, from starts that learned potentials proposed, and r²SCAN+rVV10, optB88-vdW and RPBE are single points on those structures. optB88-vdW is close kin to rev-vdW-DF2, so their agreement shows little. RPBE has no dispersion, so it binds large fragments too weakly, to the slab and to each other. A star marks what is adsorbed. Energies are electronic, with no zero-point energy unless they say so. PET-MAD ran with D3 dispersion. The slab is Nb27Si60, with its lowest 45 atoms held, in a cell of 1.53 nm² by 25 Å, with a dipole correction. Its k-mesh is 2×2 shifted for structures and 3×3 shifted for energies, which are extrapolated from a Gaussian smearing of 0.2 eV. Each energy had a search for lower electronic states. rev-vdW-DF2's also tested for a magnet, and the other methods have spin only where it found one. In a bond or a structure the slab's atoms are marked (s) and the layer's (l), and z is from the slab's highest atom under the layer alone. Atoms count as bonded within 1.22 times the sum of their covalent radii plus 0.1 Å, and hollows of different stacking aren't told apart. Wavenumbers are with the slab held still, so by the reduced mass the stretch of a bond to one of its atoms is too low, by up to about half where that atom is much the lighter. The layer is held still too, so the stretch of a heavy atom's bond to one of its light atoms can be several times too low. The layer's copies are spectators, and whatever the equation names is added to them. Every structure has that same count, which stay whole on the slab but are arranged anew, and its energy is taken against the layer alone, as its own search arranged it, which needn't be the lowest way. What is added can squeeze the spectators into the rest of a small cell, which can cost more than on a wide face at this coverage. Only a metal atom that is added, bare or in a complex, may bond to spectators, and not if one of its ligands is their like. Any other bond to one counts as another species, and so as another step. Whether such a layer would form, or last at a process's temperature, isn't tested here.", "the_layer_alone_in_rev-vdW-DF2": {"copies_by_their_bonds": {"O to 1 Nb and 1 Si": 9, "O to 1 Si": 3}, "it_rebuilds_the_face": "It moves atoms of the slab by up to about 1.1 Å."}, "known_errors": ["Against 9 binding energies of H, O and small molecules on Ru, Rh and Ir, derived from measurements, the mean absolute error was 0.33 eV (29% of the mean size) in rev-vdW-DF2, 0.49 (43%) in r²SCAN+rVV10, 0.33 (29%) in optB88-vdW and 0.29 (25%) in RPBE. In rev-vdW-DF2, all of them were too strong. RPBE's error is mostly that of NH₃ and two alkanes, which it binds too weakly or not at all. In rev-vdW-DF2, 7 differences between them of over 0.2 eV (0.61 on average) were 25% off, and 100% had the right sign. So rev-vdW-DF2 missed our pass mark (0.2 eV and 25%, with differences under 50% off and 85% right in sign). Trends between faces are barely tested. No measured case had a halogen, a precursor or a large ligand, or was on Mo or a compound.", "That check is of clean faces. Among spectators only two values were checked, water's binding among O on Ru and CO's barrier to burning among O on Rh (with 0.44 of a layer, against the measured 0.5), and the mean absolute error was 0.18 eV (20% of the mean size) in rev-vdW-DF2, 0.33 (37%) in r²SCAN+rVV10, 0.18 (21%) in optB88-vdW and 0.27 (30%) in RPBE. These are too few for a pass.", "A lower arrangement may exist. A fragment that is no step's reactant has seldom had such a start.", "Of 161 random states and tops on covered faces, a search twice as long from another seed found one lower by over 0.1 eV for 29 (18%), by 1.12 eV at most, and only a higher one for 25. It found one for 1 of the 2 that had none.", "In 14 random cases with no spin in the narrower cells, VASP's r²SCAN+rVV10 gave the saddles' heights over their two ends within 0.008 eV of this program's on average (1.0% of their mean size), and 0.04 eV at worst."], "search": "The learned potential PET-MAD relaxed 118 starts, and then 64 changes to the lowest. Some were set aside, as it broke up (27 starts); one of the slab's atoms left its site (5 starts); it bonded to a spectator (4 starts); a spectator rose out of contact with the slab (4 starts). Another learned potential relaxed the lowest again. DFT relaxed 5 of the proposed structures.", "reaction": "3 SiH4(g) → SiH3SiHSiH3* + 2.5 H2(g)", "its_energy_eV": {"covered": {"rev-vdW-DF2": 0.65, "r²SCAN+rVV10": 0.67, "optB88-vdW": 0.89, "RPBE": 2.57, "range": "1.92 eV, 161% of their mean size (0.24 eV without RPBE)", "signs": "agree"}, "clean": {"rev-vdW-DF2": -1.65, "r²SCAN+rVV10": -1.71, "optB88-vdW": -1.25, "RPBE": -0.55}}, "rise_from_the_clean_face_eV": {"rev-vdW-DF2": 2.29, "r²SCAN+rVV10": 2.38, "optB88-vdW": 2.14, "RPBE": 3.12, "range": "0.98 eV, 39% of their mean size (0.24 eV without RPBE)", "signs": "agree"}, "in_rev-vdW-DF2": {"bonded": "Si to 1 Nb and 2 Si; H to 1 Nb (×2); Si to 2 Nb and 2 Si", "bonded_on_the_clean_face": "Si to 1 Nb and 2 Si; H to 1 Nb (×3); Si to 2 Nb and 2 Si", "bonds_to_the_slab_Å": {"Si1–Si(s)": [2.55, 2.71], "Si1–Nb(s)": [2.69], "H4–Nb(s)": [1.9], "Si5–Nb(s)": [2.68, 2.7], "Si5–Si(s)": [2.72, 2.87], "H6–Nb(s)": [1.93]}, "own_bonds_Å": {"Si1–H2": 1.52, "Si1–H3": 1.51, "Si1–H4": 1.7, "Si1–Si5": 2.48, "Si5–H6": 1.7, "Si5–Si7": 2.38, "Si7–H8": 1.5, "Si7–H9": 1.5, "Si7–H10": 1.5}, "bader_charge_e": -0.81, "bader_charges_e": {"Si1": 1.48, "Si5": 0.23, "Si7": 1.83}, "work_function_eV": {"the_layer_alone": 2.75, "with_it": 3.11}, "wavenumbers_cm-1": "75 121 154 168 178 202 226 254 318 398 409 462 500 516 534 645 704 856 910 920 948 1086 1241 1312 1472 1943 2038 2095 2097 2120", "to_the_nearest_spectators_Å": ["H3–H(l) 1.82", "H2–H(l) 1.97", "H6–O(l) 2.34"], "structure_Å": "Si1 0.00 0.00 0.91; H2 0.40 -1.14 1.83; H3 -0.77 0.82 1.91; H4 -1.30 -0.84 0.21; Si5 2.10 1.27 0.53; H6 3.70 0.70 0.63; Si7 2.11 1.58 2.89; H8 0.88 2.33 3.30; H9 2.03 0.23 3.54; H10 3.26 2.27 3.56; Nb(s) -0.82 -0.53 -1.60; Si(s) -0.07 1.97 -0.96; Si(s) 1.53 -1.24 -0.73; Nb(s) 2.36 2.96 -1.54; Nb(s) 3.77 0.02 -1.18; H(l) -1.99 2.14 1.64; H(l) -0.67 -2.77 2.15; O(l) 4.84 -1.33 0.43"}, "doubts": ["Some of these results are doubtful; see the notes after them."], "notes_on_the_results": {"doubts": ["SiH3SiHSiH3*, with the layer, moves an atom of the slab by about 1.61 Å, so it doesn't simply lie on the face as that was cut.", "In rev-vdW-DF2 2 of 5 starts of SiH3SiHSiH3* on the clean face didn't stay as they were. The lowest of those became SiH3SiHSiH2* + H*, 0.54 eV below the given state, which may be short-lived."]}, "run_times": ["a search for a fragment's layers with the learned potential PET-MAD (197 atoms): 9,747 s on 16 vCPUs (AMD EPYC).", "anneals by molecular dynamics, and relaxations with a learned potential, and not DFT (147 atoms): 68 s on one shared H100.", "relaxations with a learned potential, and not DFT, 2 runs (147 to 157 atoms): 2 s each on one shared H100.", "rev-vdW-DF2 relaxation of a slab in our DFT code, 10 runs (147 to 157 atoms): 132 to 521 s each on 16 vCPUs (AMD EPYC, Intel Xeon).", "rev-vdW-DF2 single point on a slab in our DFT code, with a search for lower electronic states, 3 runs (147 to 157 atoms): 52 to 472 s each on 16 vCPUs (AMD EPYC).", "a search for a fragment's poses with the learned potential PET-MAD (97 atoms): 705 s on 16 vCPUs (AMD EPYC).", "a search for a fragment's poses among spectators with the learned potential PET-MAD (157 atoms): 1,519 s on 16 vCPUs (Intel Xeon).", "r²SCAN+rVV10 single point on a slab in our DFT code, with a search for lower electronic states, 2 runs (147 to 157 atoms): 185 to 360 s each on 16 vCPUs (AMD EPYC).", "optB88-vdW single point on a slab in our DFT code, with a search for lower electronic states, 2 runs (147 to 157 atoms): 61 to 86 s each on 16 vCPUs (AMD EPYC).", "RPBE single point on a slab in our DFT code, with a search for lower electronic states, 2 runs (147 to 157 atoms): 70 to 110 s each on 16 vCPUs (AMD EPYC, Intel Xeon).", "rev-vdW-DF2 force constants of an adsorbate by finite differences in our DFT code, 2 runs (157 atoms): 494 to 617 s each on 16 vCPUs (AMD EPYC, Intel Xeon)."]}